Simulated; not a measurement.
{"formula": "Ac2WN4", "space_group": "C2/m", "property": "band gap", "method": {"name": "HSE06, without phonons or spin–orbit coupling, but for the values that name the coupling", "program": "dft", "known_error": "In our tests on 150 semiconductors to which it gave 1 to 4 eV, HSE06 missed the measured gap by 0.3 eV on average, and was up to about 1 eV too narrow in ionic ones."}, "notes": ["HSE06's band edges were sought on its k-mesh, at points where the ground state's bands lie at or near their edges, and where its own levels pointed to a narrower gap. So a place that symmetry doesn't fix is usually taken from those bands, and is only rough.", "The change that spin–orbit coupling makes to the gap is from HSE06 made self-consistent with it.", "Coordinates of k are in the reciprocal axes of the conventional cell."], "structure": {"cell": {"a": 12.473, "b": 5.89, "c": 7.482, "beta": 117.83}, "sites": [["Ac", "4i", 0.0289, 0, 0.2534], ["Ac", "4i", 0.338, 0, 0.2345], ["W", "4i", 0.3189, 0, 0.7692], ["N", "4i", 0.1473, 0, 0.6353], ["N", "4i", 0.4064, 0, 0.6213], ["N", "8j", 0.1402, 0.2458, 0.067]], "relaxed_in": "r²SCAN", "starting_structure": "a calculated one from the Alexandria database"}, "values": {"band_gap_eV": 2.64, "gap_type": "indirect", "valence_top_at": "near k = (0.75, 0, −0.22)", "conduction_bottom_at": "Γ", "least_direct_gap_eV": 2.87, "least_direct_gap_at": "Γ", "band_gap_with_spin_orbit_eV": 2.63, "least_direct_gap_with_spin_orbit_eV": 2.84}, "ground_state": {"method": "r²SCAN", "program": "dft", "energy_above_hull_meV_per_atom": 22, "band_gap_eV": 2.09, "band_gap_with_spin_orbit_eV": 2.09, "magnetic_order": "none"}, "notes_on_the_results": {"notes": ["The remaining notes are on the crystal's structure and ground state.", "The crystal lies 22 meV per atom above another structure of this formula, one built by analogy with a form of Ac₂CrN₄, in space group P2_1/c."]}, "run_times": {"this_property": ["HSE06 single point with band energies, 2 runs (14 atoms): 18 s (16 k-points, bands at 1 k-point) and 63 s (36 k-points, bands at 7 k-points) on 16 vCPUs (Intel Xeon).", "HSE06+SOC single point with band energies (14 atoms, 16 k-points, bands at 1 k-point): 4.5 min on 32 vCPUs (Intel Xeon).", "Together these used 2.8 vCPU-hours."]}}